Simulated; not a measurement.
{"step": "Ti(CH3CH(CH3)OH)(CH3CH(CH3)O)2(NH2)* → Ti(CH3CH(CH3)O)2(NH2)* + CH3CH(CH3)OH*", "face": "TiN(100)", "about": "Part of a network of reactions for the thermal atomic layer deposition of TiN on itself. The slab was cut from the crystal at rev-vdW-DF2's lattice (a = 4.230 Å), and is 6.4 Å thick, with its lowest 50% of atoms held and N and Ti outermost. In rev-vdW-DF2 it had the lowest surface energy of 6 endings with the film's own formula, of 6 low-index faces that aren't polar, each in its smallest cell. In rev-vdW-DF2's tests of this slab with Cl, CO and an adatom, a finer k-mesh than the energies' moved an energy of adsorption by up to 0.03 eV (1.4%), a wider cell (where the site was the same) by 0.010 eV (0.5%), and more held layers by 0.12 eV (6.2%), where the percentages are of those energies' mean size. Its low work function can bring the program's warning of density in the vacuum, but 7.5 Å more vacuum moved the energies of NH₃, NH₂ and Br by under 0.001 eV (0.1% of their binding). Vibrations are taken on a rigid slab, so by the reduced mass the stretch of a bond to one of its N, other than H's, can be a quarter or more too low.", "method": "Plane-wave PAW DFT in our DFT code. rev-vdW-DF2 made the structures and vibrations, from starts that learned potentials proposed, and r²SCAN+rVV10, optB88-vdW and RPBE are single points on those structures. optB88-vdW is close kin to rev-vdW-DF2, so their agreement shows little, and RPBE has no dispersion, so it binds large fragments too weakly. A star marks what is adsorbed. Each fragment is alone in its cell on a clean face, where a film that grows is crowded and rough. Energies are electronic, with no zero-point energy unless they say so. The slab is Ti60N60, with its lowest 60 atoms held, in a cell of 1.34 nm² by 25 Å, with a dipole correction. Its k-mesh is 2×2 shifted for structures and 2×2 shifted for energies, which are extrapolated from a Gaussian smearing of 0.2 eV. Each energy had a search for lower electronic states. rev-vdW-DF2's also tested for a magnet, and the other methods have spin only where it found one. Wavenumbers are with the slab held still, so by the reduced mass the stretch of a bond to one of its atoms is too low, by up to about half where that atom is much the lighter. Reactants and products are each at their lowest found, and apart, from runs that aren't among those timed here. Atoms count as bonded within 1.22 times the sum of their covalent radii plus 0.1 Å, and hollows of different stacking aren't told apart.", "search": "The learned potential PET-MAD began 18 scans and 40 guesses with the bonds half made, and refined the lowest, which it also tried at 24 other places. Another learned potential climbed from 32 copies of the lowest tops. DFT tried 3 of the lowest paths, and a lower one may exist. Moves between sites and conformers are taken to be faster than the step. One calculator jumped between all these structures, which is the likely cause of any warning on its trajectory's energy.", "known_errors": ["Against 15 barriers of small molecules on Ru, Rh, Ir and NiAl, derived from measurements (three are those of functionals that match molecular beams, one of them RPBE), the mean absolute error was 0.41 eV (46% of the mean size) in rev-vdW-DF2, 0.50 (55%) in r²SCAN+rVV10, 0.35 (39%) in optB88-vdW and 0.16 (18%) in RPBE. On average rev-vdW-DF2 put the 7 from the gas 0.56 eV (77%) too low, the 5 splittings on the surface 0.29 eV (31%) too low and the 3 recombinations 0.28 eV (22%) too high. In rev-vdW-DF2, 29 differences between them of over 0.2 eV (0.87 on average) were 58% off, and 86% had the right sign. So rev-vdW-DF2 missed our pass mark (0.2 eV and 25%, with differences under 50% off and 85% right in sign). RPBE met it. Trends between faces are barely tested. No measured case had a halogen, a precursor or a large ligand, or was on Mo or a silicide.", "In all 26 whole reactions that were checked against tabulated enthalpies (of metal halides, carbonyls and RuO₄), all four methods put the way from the gaseous precursor to the film too far uphill, by a mean 1.6 to 1.9 eV a molecule (47% to 57% of the mean size). Their spread doesn't show this error, and how it's shared among the steps is unknown.", "A random 162 steps were searched again on PET-MAD alone, about three times as hard and from another seed. In rev-vdW-DF2 its top was over 0.1 eV lower (about 14% of a typical barrier) in 24, and that much higher in 11. Only 10 of the lower ones were converged saddles that lead to the products, and those were at most 0.5 eV lower.", "As a test of the program alone, VASP made r²SCAN+rVV10 single points on the same structures for 1099 steps of smaller fragments without spin. Its barriers differed from our DFT code's by a mean 0.004 eV (0.6% of their mean size), and by at most 0.03."], "outcome": "The top is a saddle that was converged on DFT's forces, with a negative curvature along its mode. DFT relaxations from its two sides gave the structures before and after it. Those could stop at 0.05 eV/Å, so either may be a shelf and no true minimum.", "top_above_the_reactants_eV": {"rev-vdW-DF2": 0.59, "r²SCAN+rVV10": 0.63, "optB88-vdW": 0.55, "RPBE": 0.36, "range": "0.27 eV, 51% of their mean size (0.08 eV without RPBE)"}, "reaction_energy_eV": {"rev-vdW-DF2": 0.41, "r²SCAN+rVV10": 0.39, "optB88-vdW": 0.45, "RPBE": -0.1, "range": "0.55 eV, 163% of their mean size (0.06 eV without RPBE)", "signs": "differ, but only by RPBE's"}, "rates": {"about": "By transition-state theory, at kT/h over the highest in free energy of the top and the two sides, with no tunnelling, diffusion or count of equivalent paths. Where two fragments meet, a constant is per site, and is to be multiplied by both coverages. The adsorbate's atoms vibrate harmonically on a rigid slab, with imaginary modes and those under 50 cm⁻¹ raised to that, which understates the entropy of what is loosely bound.", "°C": [200, 300, 400], "forward": {"rev-vdW-DF2_zero_point_change_to_the_top_eV": -0.04, "rev-vdW-DF2_prefactor_over_the_top_at_300_°C_per_s": "2.2e+13", "log10_rate_constant_per_s": {"rev-vdW-DF2": [7.5, 8.5, 9.3], "r²SCAN+rVV10": [7.0, 8.2, 9.0], "optB88-vdW": [7.9, 8.9, 9.6], "RPBE": [9.8, 10.5, 10.9], "range": [2.8, 2.3, 1.9], "range_without_RPBE": [0.9, 0.7, 0.6]}}, "backward": {"rev-vdW-DF2_zero_point_change_to_the_top_eV": -0.03, "rev-vdW-DF2_prefactor_over_the_top_at_300_°C_per_s": "9.9e+11", "log10_rate_constant_per_s": {"rev-vdW-DF2": [10.4, 10.7, 10.9], "r²SCAN+rVV10": [9.8, 10.2, 10.5], "optB88-vdW": [11.3, 11.4, 11.5], "RPBE": [7.4, 8.2, 8.8], "range": [3.9, 3.2, 2.7], "range_without_RPBE": [1.5, 1.2, 1.0]}}}, "in_rev-vdW-DF2": {"apart": {"Ti(CH3CH(CH3)OH)(CH3CH(CH3)O)2(NH2)*": "Ti to 1 N and 4 Ti; O to 1 Ti (×3); N to 1 Ti", "Ti(CH3CH(CH3)O)2(NH2)*": "Ti to 1 N and 4 Ti; O to 1 Ti (×2); N to 1 Ti", "CH3CH(CH3)OH*": "O to 1 Ti"}, "along_the_path": {"before": {"eV_against_the_top_on_the_structures_mesh": -0.56, "parting_Ti1–O12_Å": 2.31, "bonded": "Ti to 1 N and 4 Ti; O to 1 Ti (×3); N to 1 Ti"}, "top": {"eV_against_the_top_on_the_structures_mesh": 0.0, "parting_Ti1–O12_Å": 3.65, "bonded": "Ti to 1 N and 4 Ti; O to 1 Ti (×2); N to 1 Ti"}, "after": {"eV_against_the_top_on_the_structures_mesh": -0.2, "parting_Ti1–O12_Å": 4.56, "bonded": "Ti to 1 N and 4 Ti; O to 1 Ti (×3); N to 1 Ti"}}, "at_the_top": {"bonds_to_the_slab_Å": {"Ti1–N(s)": [1.92], "Ti1–Ti(s)": [2.69, 2.93, 2.98, 3.3], "O24–Ti(s)": [2.28], "O35–Ti(s)": [2.16], "N36–Ti(s)": [2.29]}, "own_bonds_Å": {"C2–C6": 1.52, "C6–C8": 1.52, "C6–O12": 1.45, "C14–C18": 1.53, "C18–C20": 1.52, "Ti1–O24": 1.98, "C18–O24": 1.44, "C25–C29": 1.53, "C29–C31": 1.52, "Ti1–O35": 1.9, "C29–O35": 1.43, "Ti1–N36": 2.05}, "bader_charge_e": -0.31, "bader_charges_e": {"Ti1": 1.75, "C2": 0.03, "C6": 0.48, "C8": 0.01, "O12": -1.12, "C14": 0.01, "C18": 0.51, "C20": 0.01, "O24": -1.19, "C25": 0.01, "C29": 0.52, "C31": 0.02, "O35": -1.15, "N36": -1.29}, "work_function_eV": {"clean": 3.18, "with_it": 2.24}, "d_band_centre_of_the_bonded_atoms_when_clean_eV": 0.79, "largest_move_of_a_slab_atom_Å": 0.16, "wavenumbers_cm-1": "49i 47 53 57 60 64 77 83 100 103 109 119 130 135 144 159 160 182 220 226 226 247 257 269 270 278 293 315 344 364 394 410 416 427 475 485 489 514 541 571 577 589 597 806 816 824 886 889 900 904 909 910 923 927 933 1077 1087 1095 1105 1107 1113 1133 1142 1146 1239 1297 1306 1308 1310 1324 1325 1334 1338 1343 1352 1353 1366 1412 1420 1422 1426 1428 1430 1437 1440 1442 1450 1453 1464 1478 2837 2850 2888 2903 2924 2926 2926 2930 2933 2975 2992 2992 2993 2999 2999 3002 3006 3008 3009 3010 3011 3351 3430 3436", "structure_Å": "Ti1 0.00 0.00 1.93; C2 2.64 3.88 3.65; H3 3.01 4.25 4.62; H4 3.12 4.46 2.85; H5 2.93 2.83 3.53; C6 1.13 4.04 3.56; H7 0.65 3.40 4.33; C8 0.67 5.48 3.73; H9 0.96 5.87 4.72; H10 -0.42 5.57 3.63; H11 1.14 6.11 2.96; O12 0.72 3.56 2.25; H13 -0.16 3.12 2.29; C14 -1.85 0.95 4.53; H15 -2.64 0.96 5.29; H16 -1.51 -0.10 4.42; H17 -1.00 1.55 4.90; C18 -2.36 1.50 3.20; H19 -3.20 0.88 2.85; C20 -2.84 2.94 3.36; H21 -3.20 3.33 2.40; H22 -3.67 3.00 4.08; H23 -2.02 3.59 3.72; O24 -1.32 1.44 2.21; C25 -0.40 -3.89 3.00; H26 -0.90 -4.49 2.22; H27 0.65 -3.72 2.72; H28 -0.42 -4.50 3.92; C29 -1.14 -2.58 3.22; H30 -0.73 -2.11 4.15; C31 -2.64 -2.78 3.39; H32 -3.15 -1.82 3.54; H33 -3.05 -3.26 2.50; H34 -2.85 -3.42 4.26; O35 -0.90 -1.66 2.15; N36 1.93 -0.60 2.26; H37 2.69 0.04 2.47; H38 2.10 -1.47 2.79; Ti(s) 1.36 2.18 -0.14; Ti(s) 2.09 -0.86 -0.01; Ti(s) -1.66 1.40 -0.04; Ti(s) -0.92 -1.63 -0.01; N(s) 0.21 0.28 0.04"}}, "notes": ["Whatever has over nine atoms other than H is in a wider cell than the rest. Each energy is taken against its own cell's clean slab."], "run_times": ["a search for a fragment's poses with the learned potential PET-MAD (158 atoms): 1,405 s on 16 vCPUs (Intel Xeon).", "a search for a step's saddles with the learned potential PET-MAD (158 atoms): 2,612 s on 16 vCPUs (AMD EPYC).", "rev-vdW-DF2 search for a saddle and its ends in our DFT code, with the learned potential PET-MAD choosing the steps (158 atoms): 1,808 s on 16 vCPUs (AMD EPYC).", "rev-vdW-DF2 relaxation of a slab in our DFT code (120 atoms): 53 s on 16 vCPUs (AMD EPYC).", "rev-vdW-DF2 single point on a slab in our DFT code, with a search for lower electronic states, 3 runs (120 to 158 atoms): 85 to 949 s each on 16 vCPUs (AMD EPYC, Intel Xeon).", "r²SCAN+rVV10 single point on a slab in our DFT code, with a search for lower electronic states, 2 runs (120 to 158 atoms): 297 to 406 s each on 16 vCPUs (Intel Xeon).", "optB88-vdW single point on a slab in our DFT code, with a search for lower electronic states, 2 runs (120 to 158 atoms): 63 to 197 s each on 16 vCPUs (AMD EPYC, Intel Xeon).", "RPBE single point on a slab in our DFT code, with a search for lower electronic states, 2 runs (120 to 158 atoms): 45 to 46 s each on 16 vCPUs (AMD EPYC, Intel Xeon).", "searches for saddles and their ends with a learned potential, and not DFT (158 atoms): 39 s on one shared H100.", "rev-vdW-DF2 force constants of an adsorbate by finite differences in our DFT code, 7 runs (158 atoms): 806 to 2,649 s each on 16 vCPUs (AMD EPYC, Intel Xeon)."]}